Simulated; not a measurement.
{"formula": "Sc2Fe3Ga", "space_group": "R-3m", "property": "Bader charges", "method": {"name": "r²SCAN, with Bader's analysis of the density", "program": "our DFT code", "known_error": "In our tests on over 100 crystals, our DFT code's and VASP's mean charges of an element differed by 0.01 e in the median, and by about 0.3 e at most, in perchlorates, where our DFT code's match a calculation with all the electrons."}, "notes": ["A Bader charge is not an oxidation state: in a salt it's usually smaller, and in an alloy it also counts how the atoms share the space.", "Our own script averages the atoms' charges, and gives any maximum of the density on a bond between two like atoms of a non-metal or metalloid to those atoms.", "Electrons between the atoms, as in an electride, count as an atom's unless the density has a maximum there.", "The remaining notes are on the crystal's structure and ground state.", "r²SCAN puts the magnetic metals Cr, Fe and Co too low in energy beside many of their compounds, so one that has been made can seem unstable, most of all where that element is among its competing phases.", "r²SCAN can give a metal moments that are too large, or that the real one lacks, and can choose the wrong order."], "caution": "The crystal's structure or ground state is in some doubt; see the notes after the results.", "structure": {"cell": {"a": 5.041, "c": 12.419}, "sites": [["Sc", "6c", 0, 0, 0.3773], ["Fe", "9d", 0.5, 0, 0.5], ["Ga", "3a", 0, 0, 0]], "relaxed_in": "r²SCAN", "starting_structure": "a calculated one from the Alexandria database"}, "values": {"mean_charges_e": {"Sc": 1.43, "Fe": -0.67, "Ga": -0.84}, "mean_basin_volumes_Å3": {"Sc": 11.5, "Fe": 16.7, "Ga": 18.1}}, "ground_state": {"method": "r²SCAN", "program": "our DFT code", "energy_above_hull_meV_per_atom": 22, "magnetic_order": "antiferromagnetic"}, "notes_on_the_results": {"notes": ["The remaining notes are on the crystal's structure and ground state.", "Another structure of this formula, one built by analogy with a form of Sc₂Fe₃Al, in space group P6_3/mmc, lies 7 meV per atom below the crystal."]}, "run_times": {"this_property": ["Our DFT code, r²SCAN single point with Bader charges (12 atoms, 512 k-points, spin-polarised): 28 s on 16 vCPUs (AMD EPYC)."]}}